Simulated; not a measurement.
{"material": "amorphous Zr₅₉Ni₄₁", "family": "amorphous metals", "design": {"base": "Zr", "second": "Ni", "second_percent": 41, "third": null, "third_percent": 0, "fourth": null, "fourth_percent": 0}, "nominal_atomic_percent": {"Ni": 41.0, "Zr": 59.0}, "method": "One cell of this glass, which learned potentials quenched from the melt and DFT then relaxed. One cell's values scatter about the glass's. So fast a quench leaves more disorder than a real glass has, and the composition may really crystallise or unmix. VASP then calculated the cells in r²SCAN at one k-point, without spin. A cell counts as relaxed if no force is over 0.15 eV/Å. For the moduli, our DFT code relaxed the atoms of this cell further, to a tolerance of 0.01 eV/Å, in r²SCAN at one k-point, at VASP's volume and with spin treated as in VASP. No atom moved by more than 0.06 Å. Our DFT code then relaxed the atoms again under each of six strains, at ±1%. A cell gives no moduli if an atom then moves by over 0.15 Å. One k-point is coarse for a metal, so a finer mesh could move the moduli either way. The moduli are Voigt's averages, an upper bound. Neighbours are counted within the mean of their solid-angle shells, and their means are over the atoms. The mean bond length averages each kind of bond's median. The formation energy is from the elements' crystals and molecules, whose runs had their own cutoff and k-meshes, with no correction.", "check_against_measurements": {"summary": "Against measurements on amorphous metals, this method's mean error, and its root-mean-square error in a change, were: density 3% high and 9% (31 cases); Young's modulus 9% low and 17% (58 cases, and 2 with no value). Over amorphous materials of all sorts, they were 1% high and 2% for 50 bond lengths, and 1% high and 13% for 53 coordination numbers. No formation energy or thermal conductivity was compared. Magnetisations were compared almost only for alloys rich in Fe, Co and Ni. The spins start parallel, so a dilute alloy can keep a moment here and really be no ferromagnet, as Co₄₅Y₅₅ did, with 0.12 T. Moduli for which DFT relaxed the atoms under strain, as here, weren't compared with measurements. In those that were, a learned potential proposed how the atoms shift, which relaxes them less fully, and so gives stiffer values. So this record's method is probably further below measured moduli, on average, than that comparison shows.", "properties": {"density": {"bar": "missed, with an error in a change of 9%, against a bar of 5.5% and 80% for predicting no change", "least_change_taken_as_resolved": "10%"}, "Young's modulus": {"bar": "unchecked", "least_change_taken_as_resolved": "22%"}}}, "atoms_in_the_cell": {"Ni": 41, "Zr": 59}, "density_g_per_cm3": 7.311, "youngs_modulus_gpa": 75.288, "mean_coordination": 12.34, "mean_bond_length_angstrom": 2.946, "formation_energy_ev_per_atom": -0.259, "bulk_modulus_gpa": 125.137, "shear_modulus_gpa": 26.894, "failures": [], "structure_from_the_learned_potential": {"cubic_cell_side_angstrom": 12.122, "positions_angstrom": {"Ni": [[0.662, 1.779, 7.547], [7.333, 0.565, 3.527], [6.245, 3.216, 9.255], [11.827, 2.125, 5.16], [0.261, 0.16, 3.733], [1.336, 11.274, 12.112], [11.623, 9.02, 6.125], [1.515, 11.33, 7.695], [4.122, 8.101, 8.378], [3.886, 10.997, 4.304], [9.3, 11.674, 7.736], [11.807, 3.478, 0.851], [1.204, 7.213, 5.532], [9.82, 3.785, 5.73], [11.704, 5.967, 1.685], [7.611, 3.541, 7.161], [0.492, 10.188, 1.998], [5.477, 0.876, 8.21], [4.405, 3.845, 0.56], [8.613, 6.042, 3.129], [5.995, 5.211, 5.945], [8.311, 10.576, 2.678], [7.836, 2.757, 11.43], [2.484, 3.537, 7.622], [8.406, 9.411, 0.121], [6.565, 5.057, 2.031], [2.748, 3.552, 5.113], [6.917, 10.929, 7.358], [6.281, 10.673, 11.671], [7.583, 6.869, 0.724], [3.759, 11.792, 11.712], [0.373, 8.111, 3.217], [8.403, 8.394, 4.171], [4.108, 1.751, 1.707], [0.32, 7.874, 10.029], [3.891, 8.713, 5.7], [11.187, 4.396, 8.455], [8.759, 11.313, 5.194], [9.855, 11.94, 10.332], [9.455, 2.344, 1.536], [8.207, 7.292, 8.556]], "Zr": [[6.346, 4.872, 11.431], [10.238, 2.173, 7.647], [11.443, 11.737, 6.327], [0.089, 0.278, 9.794], [5.554, 11.637, 1.805], [2.229, 1.732, 12.003], [3.021, 0.988, 8.975], [9.448, 7.455, 10.78], [4.848, 3.05, 6.828], [10.638, 10.24, 3.635], [6.409, 10.241, 4.601], [6.181, 6.835, 4.07], [11.632, 0.718, 1.267], [11.191, 9.705, 8.801], [10.813, 6.909, 4.618], [4.389, 4.184, 3.362], [8.184, 10.039, 9.607], [5.488, 1.404, 11.236], [1.825, 8.713, 7.5], [11.053, 10.106, 11.845], [1.718, 5.886, 8.651], [1.148, 7.921, 0.696], [3.382, 7.036, 10.571], [5.837, 5.755, 8.455], [9.094, 9.14, 6.552], [9.769, 1.237, 3.909], [8.409, 5.973, 6.27], [3.868, 9.43, 0.33], [2.494, 11.791, 2.302], [2.002, 9.962, 10.157], [9.164, 4.847, 0.775], [0.433, 4.374, 6.1], [9.894, 7.949, 1.816], [8.754, 4.583, 9.335], [6.766, 2.498, 1.734], [3.551, 8.536, 3.237], [6.308, 7.979, 10.79], [6.608, 8.813, 1.846], [1.948, 4.735, 0.446], [10.797, 4.046, 3.266], [4.875, 1.259, 4.186], [2.135, 1.062, 5.688], [4.44, 6.531, 1.205], [8.427, 0.002, 0.473], [7.524, 3.695, 4.342], [7.411, 1.09, 6.244], [3.554, 6.122, 6.077], [1.475, 2.604, 3.003], [6.166, 8.384, 7.12], [11.626, 5.607, 11.024], [10.277, 2.422, 11.063], [7.78, 1.071, 9.318], [1.455, 10.017, 4.749], [11.013, 6.798, 7.809], [1.624, 5.813, 3.373], [0.815, 3.185, 9.783], [3.785, 3.845, 9.989], [4.164, 11.046, 6.802], [5.091, 10.577, 9.504]]}}, "structure_relaxed_by_dft": {"cubic_cell_side_angstrom": 12.094, "positions_angstrom": {"Ni": [[0.813, 1.779, 7.524], [7.713, 0.324, 3.262], [6.083, 3.217, 9.38], [12.07, 2.27, 5.171], [0.264, 0.235, 3.717], [1.237, 11.228, 12.058], [11.611, 9.072, 5.928], [1.658, 11.389, 7.663], [4.043, 8.003, 8.448], [4.071, 10.789, 4.138], [9.431, 11.807, 7.886], [11.842, 3.402, 0.83], [1.107, 7.231, 5.572], [9.908, 3.832, 5.682], [11.721, 5.907, 1.807], [7.495, 3.56, 7.333], [0.199, 10.216, 1.999], [5.568, 0.908, 8.275], [4.115, 3.76, 0.799], [8.49, 6.131, 3.02], [5.951, 5.06, 5.958], [8.143, 10.126, 2.19], [7.678, 2.711, 11.534], [2.471, 3.663, 7.645], [8.364, 9.237, 11.999], [6.482, 5.089, 2.07], [2.471, 3.612, 5.04], [6.981, 11.047, 7.285], [6.3, 10.517, 11.598], [8.132, 6.647, 12.065], [3.723, 11.697, 11.666], [0.19, 8.129, 3.268], [8.389, 8.301, 4.066], [4.102, 1.512, 1.685], [0.304, 7.969, 10.236], [3.983, 8.735, 5.661], [10.888, 4.735, 8.753], [8.92, 11.586, 5.601], [9.833, 11.982, 10.377], [9.342, 2.193, 1.73], [7.968, 7.279, 8.454]], "Zr": [[6.041, 4.851, 11.602], [10.273, 2.383, 7.743], [11.523, 11.792, 6.314], [0.053, 0.364, 9.705], [5.622, 11.301, 1.809], [2.114, 1.73, 11.927], [3.01, 0.981, 8.997], [9.619, 7.656, 10.206], [4.705, 2.929, 6.796], [10.249, 10.354, 3.609], [6.797, 10.306, 4.585], [6.191, 6.823, 4.27], [11.559, 0.725, 1.32], [11.278, 9.807, 8.694], [10.589, 6.781, 4.492], [4.52, 4.057, 3.623], [8.154, 10.145, 9.467], [5.427, 1.331, 11.269], [1.957, 8.884, 7.336], [10.975, 10.091, 11.741], [1.624, 6.121, 8.848], [1.198, 8.012, 0.809], [3.501, 7.03, 10.696], [5.6, 5.631, 8.44], [9.081, 9.067, 6.519], [9.863, 1.384, 4.174], [8.431, 5.846, 6.492], [3.961, 9.334, 0.327], [2.472, 11.628, 2.163], [2.061, 9.917, 10.15], [8.997, 4.601, 1.019], [0.404, 4.553, 6.28], [9.98, 7.851, 1.622], [8.512, 4.659, 9.612], [6.682, 2.371, 1.813], [3.611, 8.478, 3.241], [6.402, 7.876, 10.493], [6.704, 8.098, 1.626], [1.803, 4.802, 0.324], [11.05, 3.898, 3.288], [4.974, 1.051, 4.077], [2.223, 1.035, 5.538], [4.089, 6.338, 1.529], [8.39, 0.005, 0.466], [7.734, 3.846, 4.243], [7.395, 1.331, 6.22], [3.478, 6.096, 6.103], [1.733, 2.573, 2.798], [6.083, 8.384, 7.105], [11.347, 5.681, 11.23], [10.224, 2.466, 11.085], [7.821, 1.221, 9.334], [1.385, 10.05, 4.541], [11.156, 6.959, 7.558], [1.618, 5.855, 3.448], [0.684, 3.319, 9.674], [3.631, 3.808, 9.972], [4.335, 11.211, 6.641], [5.049, 10.54, 9.436]]}}, "run_times": ["tight r²SCAN relaxation in our DFT code, 6 runs (100 atoms): 67 to 144 s each on 16 vCPUs (AMD EPYC, Intel Xeon).", "r²SCAN relaxations in our DFT code at a strain of each sign, 25 runs (100 atoms): 78 to 486 s each on 16 vCPUs (AMD EPYC, Intel Xeon)."]}